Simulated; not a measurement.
{"formula": "Ca2Ag3Zn4", "space_group": "Fmmm", "property": "orbital make-up of the electronic states", "method": {"name": "r²SCAN, with Löwdin's projections of the states", "program": "our DFT code", "known_error": "In our tests on 61 crystals, our DFT code and VASP agreed within 0.05 eV on a centre and 1 point on a share nine times in ten, but another choice of orbitals often changes a share by 10 to 60% of itself, and typically moves a centre by 0.1 eV, or by 0.3 for an early metal's d and 0.7 for a metal's p."}, "notes": ["Our DFT code projects the states on free atoms' orbitals, made orthogonal by Löwdin's method, and our own script averages over energy, so counts and shares are approximate.", "A shell's centre is the mean energy of the middle 80% of its filled states, over all its element's atoms, and its marks are the means around their 10% and 90% points. Its count includes its share of the bonds, so a formally empty shell has one too.", "In our tests against measurement (in arXiv:1505.05245 and arXiv:2007.11150), r²SCAN put the d states of Zn and Cd 1.6 to 3.2 eV too high.", "Energies are from the Fermi level, and states are counted down to −12 eV, or −17 for Zn 3d. A shell may have gaps between its marks, so its centre is a mean and needn't be a level. Weight in a distant band can pull a mark far out, and the centre too.", "Densities of states are of both spins, and are converged to about 5%, except beside narrow peaks and in dips. Those at the Fermi level are averaged over about 0.1 eV, so beside a steep edge they take in its tail.", "The empty d shell of Ca is projected on for the shares, and not for the counts.", "The d shell of Ca is wide enough to take in part of the neighbours' states, so its weight at the Fermi level can be too high."], "caution": "Some of these results are doubtful; see the notes after them.", "structure": {"cell": {"a": 5.402, "b": 9.749, "c": 13.507}, "sites": [["Ca", "8i", 0, 0, 0.3616], ["Ag", "4a", 0, 0, 0], ["Ag", "8e", 0.25, 0.25, 0], ["Zn", "16m", 0, 0.1759, 0.1687]], "relaxed_in": "r²SCAN", "starting_structure": "a calculated one from the Alexandria database"}, "values": {"filled_shells": {"Ag 4d": {"electrons_per_atom": 9.9, "centre_eV": -5.25, "lower_mark_eV": -6.5, "upper_mark_eV": -4.2}, "Zn 3d": {"electrons_per_atom": 10.0, "centre_eV": -7.49, "lower_mark_eV": -7.8, "upper_mark_eV": -7.1}}, "states_at_the_fermi_level_per_eV_per_atom": 0.41, "mean_states_per_eV_per_atom_in_ranges_from_the_fermi_level": {"−1.5 to 0 eV": 0.36, "−0.3 to 0 eV": 0.37, "0 to 0.3 eV": 0.41, "0 to 1.5 eV": 0.45}, "shares_at_the_fermi_level_percent": {"Ca 3d": 28, "Ag 4d": 3, "Zn 3d": 1, "the rest": 68}, "states_at_the_fermi_level_per_eV_per_atom_of_its_element": {"Ca 3d": 0.51, "Ag 4d": 0.043, "Zn 3d": 0.006}}, "ground_state": {"method": "r²SCAN", "program": "our DFT code", "energy_above_hull_meV_per_atom": 96, "magnetic_order": "none"}, "notes_on_the_results": {"notes": ["Within 1.5 eV of the Fermi level the density of states, per eV and atom and averaged over about 0.1 eV, is highest (0.49) at +0.80 eV. Within 1.5 eV of the Fermi level it is lowest (0.25) at the lower end of that range.", "The rest of the states lies in shells that aren't named, such as most elements' outer s, or in no orbital, as between the atoms. At the Fermi level it is so large that the named shells are a poor description. Most metals' empty p shells aren't projected on, so their neighbours' counts and shares take in part of that weight."]}, "run_times": {"this_property": ["Our DFT code, r²SCAN single point with density of states, 2 runs (9 atoms, 8×8×8 k-mesh, 15×15×15 k-mesh for the density of states): 27 to 29 s each on 16 vCPUs (AMD EPYC).", "Of these, the runs added for the analysis of the shells (methods run: r²SCAN) used 7.7 vCPU-minutes.", "Of these, the runs added for the analysis of the Fermi level (methods run: r²SCAN) used 7.2 vCPU-minutes.", "A calculation may also rest on runs that weren't added for it."]}}